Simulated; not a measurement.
{"material": "amorphous SiO₂/largely crystalline HfO₂ with an oxide layer of 75% Sr and 25% Mo", "family": "dipole layers between amorphous silica and largely crystalline hafnia", "design": {"dopant": "Sr", "codopant": "Mo", "share": 25}, "added_cations_1e14_per_cm2": {"Mo": 1.81, "Sr": 5.44}, "method": "Learned potentials made this structure. NEP89 quenched the two films, and PET-MAD relaxed them, and then, with every mass set to 25 u, melted the middle of the stack at 5000 K, held it at 3200 K for 4.5 ps, cooled it to 1400 K in 9 ps and then to 100 K, and relaxed it. r²SCAN at 500 eV (PAW, Γ point, dipole correction) then relaxed it for up to 12 steps, towards 0.12 eV/Å. Atoms tagged 0 stayed where the potentials put them, and those tagged 2 moved as one body. The undoped stacks' and crystalline oxides' values were calculated beforehand in the DFT code, with the same PAW files. A threshold shift is the vacuum step of a blank, which is the same stack with a layer of HfO₂, less this stack's.", "check_against_measurements": "This method missed its check: for six elements, differences between mean shifts were 0.32 V off, where 0.25 was allowed and predicting no change gives 0.44. That supports a large change's direction, and not its size. The other quantities are unchecked. No measured shift was compared for Mo. Measured with Sr alone, in other stacks: the most negative of five caps of unknown dose (Kirsch et al., Applied Physics Letters, 2008), whose shifts were 0.25 to 0.6 V in size (Sivasubramani et al., VLSI Symposium 2007).", "limits": "There is no silicon channel, gate metal or fixed charge, and the layer was put at the interface by hand. The potentials have no explicit long-range electrostatics. PET-MAD's energies favour large dipoles more than r²SCAN's do, so it probably exaggerates differences between layers. The slab's free faces can set its gap. The melt's height is fixed by an assumed volume for each oxide, which the added thickness mostly repeats.", "note": "This is one small glass. Its step scatters from glass to glass by 0.6 to 1.2 V, depending on the layer, so only the mean of many is a prediction. A state's shares are as the DFT code divides it among the atoms, and another division would give other shares.", "zero_of_the_shifts": "The blank only adds HfO₂ to HfO₂, which should shift nothing, yet its vacuum step lies 0.26 ± 0.05 V from that of the stack with no layer, for an unknown cause. So the zero of these shifts is unsure by about that much, and those from the blank were mostly more negative than the measured ones.", "threshold_shift_of_all_cells_V": {"mean": -0.851, "standard_error": 0.081, "cells": 127, "mean_from_the_stack_with_no_layer": -0.588}, "r2SCAN": {"vacuum_step_hafnia_less_silica_eV": -1.044, "slab_gap_eV": 3.002, "highest_filled_state_shares": {"O": 0.95, "Si": 0.01, "Hf": 0.01, "Sr": 0.02, "Mo": 0.01}, "lowest_empty_state_shares": {"O": 0.41, "Si": 0.0, "Hf": 0.02, "Sr": 0.02, "Mo": 0.55}, "threshold_shift_V": -0.378, "largest_force_left_eV_per_angstrom": 0.104, "dopants": {"Mo": {"effective_coordination_number": 4.17, "oxygen_bond_angstrom": 1.798, "share_of_its_oxygens_on_Si": 0.0, "share_of_its_oxygens_on_Hf": 0.67}, "Sr": {"effective_coordination_number": 5.57, "oxygen_bond_angstrom": 2.579, "share_of_its_oxygens_on_Si": 0.43, "share_of_its_oxygens_on_Hf": 0.61}}, "Si_O_Si_bridges": 43, "oxygens_on_one_Si": 10, "O_O_bonds": 0}, "structure_from_the_learned_potentials": {"cell_angstrom": [10.5, 10.5, 30.0], "elements": "O O Si O O O O O O Si Si O Si Si Si O O O Si O O O Si O O O Si Si O O Si O O O Si O Si O O Si O O O O O Si O Si O Si Si O O Si Si Si O O O O O Si O O O O Si Si O O O O Hf Hf O Hf O O Hf O Hf O O Hf Hf O Hf O Hf O O O O O O Hf O O O O O Hf O Hf O O Hf Hf O O Hf O O O O O O O O O Hf O O O O Hf O O Hf Hf Hf O O Hf O Hf Hf O O O O O Hf O Sr O O O Sr O Mo O Sr O O O Sr O Sr Mo Sr O O O", "tags": "10000100011111010100010000011110100100011101110110011100100100010010101011121212111122212122221111112211112121212221212212112212111122222222112211111111111111111111", "positions_angstrom": [[5.044, 4.076, 10.343], [2.27, 1.735, 8.605], [4.449, 5.534, 6.408], [8.019, 7.15, 5.415], [8.524, 3.012, 6.639], [9.632, 6.714, 10.172], [5.318, 6.712, 5.667], [0.569, 9.319, 8.855], [6.514, 10.289, 7.905], [2.978, 0.782, 9.738], [2.87, 7.228, 11.981], [5.83, 8.486, 9.952], [1.443, 2.043, 11.696], [4.764, 8.706, 13.557], [6.81, 8.898, 8.723], [7.864, 0.498, 14.431], [5.598, 1.404, 6.042], [8.317, 9.087, 9.347], [6.651, 0.181, 6.307], [6.735, 7.722, 7.613], [9.37, 0.597, 8.059], [5.972, 8.153, 12.623], [8.494, 4.187, 7.752], [1.124, 5.967, 8.53], [9.398, 8.479, 7.106], [2.342, 7.92, 7.384], [1.857, 1.486, 7.017], [9.98, 3.775, 10.357], [4.334, 1.442, 10.327], [1.125, 1.846, 13.277], [6.372, 0.348, 14.975], [7.057, 4.287, 8.452], [0.012, 2.402, 11.0], [2.818, 5.676, 6.313], [5.484, 4.293, 8.797], [2.732, 3.061, 11.549], [4.62, 2.615, 6.54], [8.17, 0.663, 5.87], [8.886, 5.684, 7.336], [5.778, 7.424, 11.19], [3.374, 8.651, 12.663], [7.049, 6.422, 11.012], [1.88, 10.378, 6.785], [4.299, 6.693, 11.313], [10.353, 4.205, 13.984], [0.712, 6.285, 10.047], [4.791, 5.529, 8.003], [0.81, 2.983, 14.491], [8.678, 4.406, 11.148], [1.972, 9.331, 8.019], [1.638, 6.504, 7.064], [0.047, 2.21, 15.693], [5.185, 10.246, 13.915], [8.612, 6.075, 11.311], [9.27, 1.555, 6.735], [6.573, 7.714, 5.993], [1.758, 7.288, 10.781], [0.367, 1.914, 6.458], [4.869, 4.063, 5.808], [5.146, 2.691, 12.584], [4.868, 2.918, 8.142], [9.285, 6.987, 6.453], [3.149, 9.836, 9.011], [5.848, 1.84, 15.334], [9.59, 3.572, 8.78], [6.321, 9.27, 5.52], [4.359, 2.844, 11.212], [9.541, 9.507, 8.362], [1.951, 0.661, 11.011], [3.066, 2.214, 6.22], [0.709, 4.794, 10.688], [0.346, 6.641, 6.062], [4.821, 4.049, 20.452], [9.892, 7.211, 19.329], [10.071, 0.718, 20.959], [3.084, 0.762, 23.048], [6.53, 0.204, 20.705], [8.334, 9.853, 22.569], [4.682, 9.872, 20.337], [6.583, 7.448, 24.582], [8.389, 4.352, 20.483], [10.096, 3.546, 19.824], [10.039, 5.867, 20.978], [4.331, 9.069, 16.749], [10.084, 6.009, 23.059], [3.08, 4.635, 24.533], [8.337, 3.344, 24.155], [1.254, 6.185, 19.062], [4.835, 8.596, 24.153], [1.25, 6.011, 15.86], [1.335, 7.125, 22.767], [4.833, 1.88, 22.762], [4.834, 7.127, 22.764], [3.082, 9.885, 24.516], [6.443, 6.66, 17.123], [8.483, 10.105, 20.2], [1.89, 3.753, 18.252], [4.56, 10.261, 18.398], [8.449, 5.673, 18.856], [10.287, 8.818, 20.364], [10.082, 7.447, 24.582], [3.084, 6.008, 23.059], [4.573, 2.514, 19.022], [1.286, 4.522, 20.39], [10.414, 8.242, 17.644], [8.917, 5.996, 15.604], [6.583, 6.012, 23.056], [0.211, 6.27, 14.057], [10.088, 2.195, 24.576], [2.145, 6.362, 13.163], [8.334, 8.599, 24.154], [7.621, 3.889, 16.86], [8.339, 4.604, 22.576], [1.338, 1.879, 22.757], [1.33, 9.851, 22.569], [3.243, 1.877, 16.842], [6.586, 9.891, 24.525], [0.285, 8.186, 14.775], [4.839, 9.852, 22.57], [10.089, 4.637, 24.533], [1.311, 10.19, 20.481], [3.084, 2.192, 24.582], [6.676, 5.748, 20.947], [2.645, 8.702, 19.998], [4.83, 4.601, 22.576], [4.833, 3.344, 24.157], [6.749, 3.282, 20.166], [6.584, 4.638, 24.527], [3.237, 6.924, 19.347], [6.578, 6.73, 19.224], [1.37, 7.943, 16.394], [5.084, 7.952, 19.772], [8.333, 7.128, 22.765], [10.086, 0.76, 23.049], [6.584, 2.198, 24.578], [1.334, 8.595, 24.154], [6.584, 0.762, 23.05], [3.086, 7.445, 24.585], [10.083, 9.889, 24.524], [8.335, 1.879, 22.762], [3.323, 7.374, 17.332], [6.294, 5.068, 14.721], [1.337, 3.344, 24.155], [1.334, 4.6, 22.574], [6.472, 1.592, 17.926], [2.591, 9.621, 16.107], [3.066, 5.766, 20.971], [3.152, 0.536, 20.984], [10.275, 4.179, 17.153], [2.279, 3.54, 14.846], [2.826, 2.24, 18.464], [4.555, 7.901, 14.933], [9.558, 10.487, 16.163], [7.958, 8.177, 19.544], [1.626, 0.942, 18.872], [8.521, 0.395, 18.447], [3.584, 5.492, 15.187], [4.807, 5.45, 19.022], [3.588, 1.612, 14.332], [7.317, 5.448, 16.098], [7.333, 2.91, 13.571], [2.861, 3.269, 20.524], [9.19, 6.496, 12.737], [6.192, 9.894, 16.279]]}, "structure_after_r2SCAN": {"cell_angstrom": [10.5, 10.5, 30.0], "elements": "O O Si O O O O O O Si Si O Si Si Si O O O Si O O O Si O O O Si Si O O Si O O O Si O Si O O Si O O O O O Si O Si O Si Si O O Si Si Si O O O O O Si O O O O Si Si O O O O Hf Hf O Hf O O Hf O Hf O O Hf Hf O Hf O Hf O O O O O O Hf O O O O O Hf O Hf O O Hf Hf O O Hf O O O O O O O O O Hf O O O O Hf O O Hf Hf Hf O O Hf O Hf Hf O O O O O Hf O Sr O O O Sr O Mo O Sr O O O Sr O Sr Mo Sr O O O", "tags": "10000100011111010100010000011110100100011101110110011100100100010010101011121212111122212122221111112211112121212221212212112212111122222222112211111111111111111111", "positions_angstrom": [[5.065, 4.076, 10.344], [2.27, 1.735, 8.605], [4.449, 5.534, 6.408], [8.019, 7.15, 5.415], [8.524, 3.012, 6.639], [9.676, 6.757, 10.14], [5.318, 6.712, 5.667], [0.569, 9.319, 8.855], [6.514, 10.289, 7.905], [2.982, 0.784, 9.742], [2.945, 7.266, 11.927], [5.813, 8.507, 9.925], [1.461, 2.074, 11.669], [4.829, 8.781, 13.473], [6.81, 8.898, 8.723], [7.939, 0.632, 14.117], [5.598, 1.404, 6.042], [8.315, 9.09, 9.344], [6.651, 0.181, 6.307], [6.735, 7.722, 7.613], [9.37, 0.597, 8.059], [6.049, 8.232, 12.558], [8.494, 4.187, 7.752], [1.124, 5.967, 8.53], [9.398, 8.479, 7.106], [2.342, 7.92, 7.384], [1.857, 1.486, 7.017], [9.996, 3.808, 10.353], [4.336, 1.446, 10.333], [1.203, 1.924, 13.261], [6.515, 0.414, 14.794], [7.057, 4.287, 8.452], [0.015, 2.436, 11.002], [2.818, 5.676, 6.313], [5.484, 4.293, 8.797], [2.706, 3.115, 11.43], [4.62, 2.615, 6.54], [8.17, 0.663, 5.87], [8.886, 5.684, 7.336], [5.829, 7.452, 11.164], [3.444, 8.704, 12.572], [7.106, 6.469, 10.983], [1.88, 10.378, 6.785], [4.369, 6.7, 11.296], [10.48, 4.349, 13.932], [0.747, 6.314, 10.044], [4.791, 5.529, 8.003], [0.856, 3.074, 14.44], [8.709, 4.465, 11.15], [1.972, 9.331, 8.019], [1.638, 6.504, 7.064], [0.048, 2.302, 15.611], [5.235, 10.322, 13.845], [8.668, 6.142, 11.296], [9.27, 1.555, 6.735], [6.573, 7.714, 5.993], [1.816, 7.316, 10.74], [0.367, 1.914, 6.458], [4.869, 4.063, 5.808], [5.067, 2.735, 12.609], [4.868, 2.918, 8.142], [9.285, 6.987, 6.453], [3.149, 9.836, 9.011], [5.986, 1.872, 15.268], [9.59, 3.572, 8.78], [6.321, 9.27, 5.52], [4.335, 2.86, 11.206], [9.541, 9.507, 8.362], [1.946, 0.675, 11.006], [3.066, 2.214, 6.22], [0.723, 4.828, 10.689], [0.346, 6.641, 6.062], [5.125, 4.308, 20.346], [10.138, 7.474, 19.129], [10.307, 0.958, 20.795], [3.32, 1.027, 22.894], [6.769, 0.433, 20.567], [8.57, 10.119, 22.415], [4.913, 10.152, 20.149], [6.819, 7.714, 24.429], [8.646, 4.642, 20.34], [10.325, 3.8, 19.723], [10.272, 6.151, 20.813], [4.636, 9.182, 16.633], [10.32, 6.275, 22.905], [3.316, 4.9, 24.379], [8.574, 3.61, 24.002], [1.498, 6.474, 18.929], [5.072, 8.862, 23.999], [1.422, 6.234, 15.781], [1.572, 7.391, 22.613], [5.069, 2.145, 22.608], [5.071, 7.393, 22.611], [3.318, 10.151, 24.362], [6.608, 6.837, 16.943], [8.705, 10.346, 20.037], [2.078, 3.994, 18.262], [4.834, 10.492, 18.194], [8.693, 5.926, 18.676], [10.532, 9.06, 20.184], [10.319, 7.713, 24.428], [3.32, 6.274, 22.905], [4.876, 2.6, 19.2], [1.502, 4.827, 20.239], [10.684, 8.526, 17.461], [9.129, 6.202, 15.517], [6.819, 6.277, 22.902], [0.322, 6.418, 14.007], [10.324, 2.46, 24.422], [2.244, 6.397, 13.108], [8.57, 8.864, 24.0], [7.794, 4.084, 16.752], [8.575, 4.869, 22.422], [1.574, 2.144, 22.603], [1.566, 10.116, 22.415], [3.685, 2.4, 16.966], [6.822, 10.156, 24.371], [0.497, 8.377, 14.609], [5.076, 10.117, 22.416], [10.325, 4.903, 24.38], [1.537, 10.431, 20.325], [3.32, 2.457, 24.429], [6.9, 6.027, 20.788], [2.936, 8.968, 19.898], [5.066, 4.867, 22.423], [5.07, 3.61, 24.004], [7.035, 3.567, 20.014], [6.821, 4.903, 24.373], [3.494, 7.182, 19.224], [6.829, 6.97, 19.042], [1.625, 8.194, 16.203], [5.345, 8.23, 19.519], [8.569, 7.394, 22.611], [10.322, 1.025, 22.896], [6.82, 2.463, 24.425], [1.57, 8.86, 24.0], [6.82, 1.028, 22.897], [3.323, 7.711, 24.431], [10.32, 10.154, 24.37], [8.572, 2.144, 22.609], [3.502, 7.581, 17.216], [6.536, 5.196, 14.557], [1.573, 3.609, 24.001], [1.57, 4.865, 22.42], [6.634, 1.859, 17.77], [2.944, 9.851, 15.945], [3.302, 6.028, 20.83], [3.375, 0.824, 20.807], [10.503, 4.297, 17.066], [2.306, 3.604, 14.902], [3.087, 2.504, 18.586], [4.661, 7.938, 14.83], [9.55, 10.556, 15.96], [8.204, 8.42, 19.352], [1.863, 1.165, 18.695], [8.682, 0.613, 18.283], [3.692, 5.528, 15.139], [5.047, 5.67, 18.883], [3.617, 1.632, 14.552], [7.515, 5.619, 15.948], [7.341, 2.984, 13.372], [3.106, 3.543, 20.407], [9.272, 6.6, 12.696], [6.519, 9.89, 16.063]]}, "run_times": ["melt and quench of 2 cells with the learned potential PET-MAD, 64 runs (164 atoms): 2,013 to 4,847 s each on 4 vCPUs (AMD EPYC, Intel Xeon).", "r²SCAN relaxation, 128 runs (164 atoms): 104 to 1,006 s each on 16 vCPUs (AMD EPYC, Intel Xeon).", "HSE06 single point, 4 runs (164 atoms): 482 to 941 s each on 16 vCPUs (AMD EPYC, Intel Xeon)."]}